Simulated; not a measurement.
{"formula": "GeO2N", "space_group": "P2/m", "property": "Bader charges", "method": {"name": "r²SCAN+rVV10, with Bader's analysis of the density", "program": "our DFT code", "known_error": "In our tests on over 100 crystals, our DFT code's and VASP's mean charges of an element differed by 0.01 e in the median, and by about 0.3 e at most, in perchlorates, where our DFT code's match a calculation with all the electrons."}, "notes": ["Sites are numbered by element in the order of the structure's list, and are given only where an element's atoms differ by 0.05 e or more.", "A Bader charge is not an oxidation state: in a salt it's usually smaller, and in an alloy it also counts how the atoms share the space.", "Our own script averages the atoms' charges, and gives any maximum of the density on a bond between two like atoms of a non-metal or metalloid to those atoms.", "The remaining notes are on the crystal's structure and ground state.", "The gap in r²SCAN+rVV10 is typically 20 to 30% too narrow, by our tests."], "structure": {"cell": {"a": 3.751, "b": 3.029, "c": 9.161, "beta": 98.62}, "sites": [["Ge", "2m", 0.2032, 0, 0.3742], ["O", "2m", 0.2785, 0, 0.5777], ["O", "2n", 0.1691, 0.5, 0.2759], ["N", "2m", 0.4247, 0, 0.9441]], "relaxed_in": "r²SCAN+rVV10", "starting_structure": "a calculated one from the Alexandria database"}, "values": {"mean_charges_e": {"Ge": 2.53, "O": -1.26, "N": 0.0}, "charges_of_unlike_sites_e": {"O1": -1.3, "O2": -1.23}, "mean_basin_volumes_Å3": {"Ge": 7.0, "O": 14.0, "N": 16.1}}, "ground_state": {"method": "r²SCAN+rVV10", "program": "our DFT code", "energy_above_hull_meV_per_atom": 150, "magnetic_order": "none"}, "notes_on_the_results": {"notes": ["The remaining notes are on the crystal's structure and ground state.", "The crystal's relaxation began in space group P-1 with 8 atoms in the primitive cell, and ended within 0.03 Å of the higher symmetry of space group P2/m."]}, "run_times": {"this_property": ["Our DFT code, r²SCAN+rVV10 single point with Bader charges (8 atoms, 360 k-points): 8 s on 16 vCPUs (AMD EPYC)."]}}